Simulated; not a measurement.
{"film": "amorphous InGaZnO₄", "defect": "one H in an oxygen vacancy", "method": "Plane-wave PAW DFT in VASP 6.6.1, with the potentials In_d, Ga_d_GW, Zn, O and H, at 450 eV, in a periodic amorphous cell of about 72 metal atoms, made self-consistent at the one k-point (¼, ¼, ¼). Each run begins with a rough one in PBEsol, which in a charged cell gives a BRMIX warning, as it starts from neutral atoms. Every run is a single point at a structure that r²SCAN relaxed in our DFT code, in a cell that a learned potential had quenched. A defect's structure is a minimum from a search about one site. It needn't be the lowest there, nor its charge the stable one. The cell has one defect for about 100 O, and a uniform background cancels any charge. Its O are matched to the perfect film's by the least movement, which also names any vacant site, and a distance from the defect is from the nearest of that site and its H. r²SCAN and LAK are meta-GGAs, and HSE06 is a screened hybrid. A quadrupole coupling, as NMR sees it, is C_Q = eQV_zz/h, where V_zz is the largest principal value in size of the electric field gradient at the nucleus, with the atoms at rest and no spin. η is that tensor's asymmetry, from 0 to 1, and near 1 the sign of C_Q means little. Q is 2.85783 for ²H, −25.58 for ¹⁷O, 772 for ¹¹⁵In, 107 for ⁷¹Ga and 122 for ⁶⁷Zn, in mb (Pyykkö, Mol. Phys. 116, 1328, 2018), the last good to 8%. The cores are frozen, so their polarisation is left out. The atoms described are any H, any hydroxyl's O, the nearest metal to any H on metal and, where electrons are trapped, the nearby metal or pair of metals whose spheres gain most s electrons in r²SCAN. Beside an H, those must also match the metals that hold the electrons in our DFT code. If that leaves no O or no metal, the most changed one is added, which is that within 4 Å whose 1s level the defect moves most, up or down. In, Ga and Zn count as bonded to O within 2.65, 2.35 and 2.5 Å, and to H within 2.45, 2.2 and 2.25, and H to O within 1.3.", "film's_making": "The film is modelled by 8 cubic, periodic and stoichiometric cells of 168 atoms, with no surface and no hydrogen of their own. A learned potential cooled each from a melt, at 10 K/ps from 1,900 to 700 K, at no pressure. r²SCAN relaxed the cells to zero pressure, though a cube keeps a shear stress of about 1 GPa, and aged them: it put a vacancy (neutral, and +2) or a proton at each O, or a hydride beside each metal atom, relaxed, undid that and relaxed again, and kept any form that was over 0.04 eV lower with no O–O or metal–metal bond. A wider search can still find lower ones. A sputtered or ALD film isn't made so, and its structure may differ.", "known_errors": "Against PySCF's r²SCAN with all electrons in 11 small molecules, the gradients at In, Ga and Zn were on average 10 to 12% too small with the usual potentials, and 2 to 4% with semicore ones, which free the next s and p shells. With either they were about 4% too small at O, and 3% too large at H. In four cells of amorphous InGaZnO₄, semicore potentials raised In's by 10%, Ga's by 9% and Zn's by 4%. No value here is corrected for that. In five defects' cells with the usual potentials, a cutoff of 600 eV or four k-points moved an element's in r²SCAN by under 1% on average. No larger cell was tried, and no second code has repeated a film.", "lab_check": "Against seven measured couplings of Zn, Ga and O in crystalline oxides and hydroxides, r²SCAN's median miss was 20%, which misses our bar of 15%, LAK's 20% and HSE06's 18%. r²SCAN's were 20 to 26% too small at three Ga, 43% at the one Zn, and up to 17% too large at three O. With semicore potentials, which we tried afterwards, its median miss was 18%. We found none at In or H, or in a film.", "series": "Quadrupole couplings: single H atoms in oxygen vacancies in amorphous InGaZnO₄", "cell": {"name": "cell 4, site 92", "atoms_with_no_defect": "In24 Ga24 Zn24 O96", "side_Å": 12.96, "film's_density_g/cm³": 5.84}, "charge": "−1", "hydrogen_is": "H on metal", "metals_about_the_vacant_site_in_the_perfect_film": "In3Zn", "atoms_within_4_Å_of_the_defect_or_described_below,_by_their_numbers_in_this_cell,_xyz_in_Å": "the vacant site: 0.19 0.36 0.48; H 167: 0.00 0.00 0.00; Zn 64: -1.04 0.93 1.42; In 23: -0.96 -0.16 -1.46; In 16: 1.57 1.46 1.35; In 10: 0.46 -1.83 1.59; O 144: 1.97 -1.58 0.22; O 166: -2.40 1.00 -0.08; O 152: -1.30 -0.84 2.41; O 146: -1.29 -2.49 0.33; O 153: 0.20 -1.75 -2.35; Ga 35: 1.51 -2.50 -1.33; O 104: -0.64 1.19 -2.91; O 87: 2.29 2.85 -0.01; O 130: 2.57 0.83 -2.05; O 125: 1.59 -1.07 3.27; O 114: -1.94 1.96 2.79; O 164: -2.57 -1.30 -2.20; Ga 40: -2.67 -1.96 1.68; O 148: 3.62 1.01 1.97; Ga 34: -2.52 -2.70 -1.04", "about_this_form": ["A wider search in r²SCAN has since found a lower form at this site and charge.", "Its H is bonded as at charge +1, and metals nearby trap the two further electrons. Except in Ga-rich films with no In, such forms nearly always lie over their site's form at +1 in HSE06, even with the Fermi level at the conduction edge."], "nuclei": [{"nucleus": "²H of atom 167", "is": "an H on metal", "neighbours_(and_how_many_O_each_metal_has)": "In at 1.75 Å (4 O), Zn at 1.99 Å (3 O); nearest O at 2.54 and 2.60 Å", "C_Q_MHz": {"r²SCAN": 0.053, "LAK": 0.055, "HSE06": 0.054}, "η": {"r²SCAN": 0.17, "LAK": 0.18, "HSE06": 0.18}}, {"nucleus": "¹⁷O of atom 130", "is": "the most changed O within 4 Å", "neighbours_(and_how_many_O_each_metal_has)": "Ga at 1.86 Å (5 O), In at 2.09 Å (5 O), In at 2.12 Å (5 O)", "from_the_defect_Å": 3.39, "in_the_perfect_film": "Ga at 1.91 Å (5 O), In at 2.16 Å (5 O), In at 2.17 Å (5 O), In at 2.22 Å (6 O)", "moved_from_there_Å": 0.16, "in_the_perfect_film_in_r²SCAN": {"C_Q_MHz": 1.97, "η": 0.55}, "C_Q_MHz": {"r²SCAN": -3.78, "LAK": -3.61, "HSE06": 3.93}, "η": {"r²SCAN": 1.0, "LAK": 0.96, "HSE06": 1.0}}, {"nucleus": "¹¹⁵In of atom 23", "is": "the nearest metal to an H on metal", "neighbours": "O at 2.01, 2.11, 2.16 and 2.30 Å; H at 1.75 Å; nearest metal Ga at 3.01 Å", "from_the_defect_Å": 1.75, "in_the_perfect_film": "O at 2.04, 2.14, 2.15, 2.18, 2.22 and 2.45 Å; nearest metal Ga at 2.95 Å", "moved_from_there_Å": 0.18, "in_the_perfect_film_in_r²SCAN": {"C_Q_MHz": 74, "η": 0.75}, "C_Q_MHz": {"r²SCAN": -279, "LAK": -278, "HSE06": -294}, "η": {"r²SCAN": 0.42, "LAK": 0.41, "HSE06": 0.42}}, {"nucleus": "¹¹⁵In of atom 16", "is": "a metal with a share of the trapped electrons", "neighbours": "O at 2.07 and 2.19 Å; nearest metal Zn at 2.67 Å", "from_the_defect_Å": 1.97, "in_the_perfect_film": "O at 2.06, 2.09, 2.16, 2.17 and 2.25 Å; nearest metal Zn at 3.03 Å", "moved_from_there_Å": 1.51, "s_electrons_gained_in_r²SCAN": 0.3, "in_the_perfect_film_in_r²SCAN": {"C_Q_MHz": -172, "η": 0.67}, "C_Q_MHz": {"r²SCAN": 530, "LAK": 526, "HSE06": 548}, "η": {"r²SCAN": 0.94, "LAK": 0.97, "HSE06": 0.97}}], "other_atoms_within_4_Å": {"columns": "the atom (and its neighbours), its distance from the defect in Å, C_Q in MHz in the perfect film in r²SCAN, the same here in r²SCAN, LAK and HSE06, and η here in r²SCAN", "rows": ["Zn 64 (3 O and 1 H, was 4 O) 1.65 -31.2 11.1 11.5 11.5 0.78", "In 10 (5 O, was 6 O) 2.47 -125 -211 -209 -222 0.35", "O 144 (InGaZn, was In2GaZn) 2.54 2.59 4.65 4.30 4.87 0.35", "O 166 (In2Zn2) 2.60 1.88 -2.20 -2.11 -2.33 0.82", "O 152 (In2GaZn) 2.72 2.26 2.48 2.30 2.64 0.82", "O 146 (InGa2, was In2Ga2) 2.82 2.37 -3.39 -3.18 -3.57 0.84", "O 153 (In2Ga) 2.93 5.00 4.40 4.04 4.64 0.30", "Ga 35 (4 O) 3.20 -12.4 -12.2 -12.1 -12.5 0.53", "O 104 (In3) 3.21 5.02 4.91 4.40 5.25 0.31", "O 87 (In3) 3.29 5.06 4.73 4.25 5.07 0.27", "O 125 (In3) 3.43 4.62 4.84 4.40 5.16 0.53", "O 114 (InZn3) 3.53 3.17 3.11 2.79 3.30 0.61", "O 164 (InGa2) 3.62 5.30 5.68 5.36 5.84 0.52", "Ga 40 (5 O) 3.71 -14.9 -12.0 -12.1 -12.3 0.74", "O 148 (In2Zn2) 3.80 3.34 -1.37 -1.32 -1.47 0.60", "Ga 34 (4 O) 3.84 17.2 17.0 17.1 17.6 0.47"]}, "run_times": ["r²SCAN ground state, with core levels and field gradients, in VASP, 2 runs (168 atoms): 739 to 1,881 s each on 16 vCPUs (AMD EPYC, Intel Xeon).", "LAK ground state, with core levels and field gradients, in VASP (168 atoms): 979 s on 16 vCPUs (AMD EPYC).", "HSE06 ground state, with core levels and field gradients, in VASP (168 atoms): 6,192 s on 16 vCPUs (Intel Xeon)."]}